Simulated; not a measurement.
{"title": "First ligand exchange, on hydroxylated bixbyite Y₂O₃(111), with 3.1 bridging OH per nm²: Si₂Cl₆ binds at O–H and loses Cl as HCl", "sort": "first ligand exchange", "process": "Steps of this sort occur in a precursor's half-cycle of atomic layer deposition. These molecules and this surface are one of many combinations that were calculated for comparison, and need not be a working process.", "equation": "O–H* + Si₂Cl₆ → O–Si(SiCl₃)Cl₂* + HCl", "notation": "A star marks what is bound to the surface. SiCl₃ is trichlorosilyl.", "surface": "hydroxylated bixbyite Y₂O₃(111), with 3.1 bridging OH per nm²", "molecules": ["Si₂Cl₆, hexachlorodisilane (HCDS)", "HCl, hydrogen chloride"], "series": [{"series": "on several surfaces: Si₂Cl₆ binds at X–H and loses Cl as HCl", "what_changes": "the surface", "here": "hydroxylated bixbyite Y₂O₃(111), with 3.1 bridging OH per nm²"}], "method": {"slab": "The slab was cut from the bulk crystal, with 3 trilayers, of which the lowest is held. Water was split on it, at places that were sought with the learned potential PET-MAD and ranked in r²SCAN+rVV10. Its back has the same ending, which is held too. The cell has r²SCAN+rVV10's own lattice constants. For this record DFT relaxed all but the 49 held atoms of the slab's 138 (Y₄₈H₁₂O₇₈), in a periodic cell of 14.97 by 14.97 Å at 120° (1.94 nm²) that is 27.5 Å high.", "dft": "Plane-wave PAW DFT in our DFT code, with a cutoff of 540 eV (around which the plane waves fade out), the Γ point alone, Gaussian smearing of 0.01 eV and a dipole correction. Each gas is one molecule in a box, at the same cutoff. Structures were converged on r²SCAN+rVV10's own forces, to 0.03 eV/Å unless a doubt says otherwise, by our optimiser, in which a learned potential only chooses the next point. Each energy is then a single point with a search for lower electronic states, magnetic ones included. The values in HSE06-D3(BJ), rev-vdW-DF2, RPBE and ωB97M-V are such single points on r²SCAN+rVV10's structures, and not those methods' own minima or saddles. RPBE has no dispersion term, so can put a state that dispersion binds, as it does a large adsorbed molecule, far too high.", "search": "Paths were searched with the potential PET-MAD (PET-MAD-S 1.6, learned from r²SCAN without spin), with D3(BJ) added. From 6 choices of reacting atoms it relaxed 282 poses with the bonds half made, tried to climb from 35 of them to saddles, and drove the bonds from 20 other starts, and found 9 paths, repeats included. The choices were of these sorts: at an OH bonded to three Y, with that group's own hydrogen; at an OH bonded to three Y, with the proton of a neighbour, an OH bonded to three Y; at an O atom bonded to four Y, with the proton of a neighbour, an OH bonded to three Y. A second learned potential made 108 further searches for saddles and relaxed 200 poses of the adsorbed gas. 3 of the lowest paths were then tried in DFT. The record gives one that runs downhill from the gas if there is one, and otherwise the lowest, preferring those without side reactions. Each saddle has a negative curvature in DFT, and was followed down on both sides. A lower path, or another reaction altogether, may exist. Any barrier between the gas and the path's start wasn't searched for in DFT.", "zero_point_terms": "They are harmonic, from the vibrations of 16 atoms at and around the reacting bonds, with all the others held. Each is for r²SCAN+rVV10's own states, and needn't suit a method whose value is between others.", "warnings": "The optimiser's points go through the program's interface for dynamics, which can warn of a trajectory's energy whenever the search jumps to an unrelated structure. A real change of electronic state at a given structure shows against its single point, and is then listed as a doubt."}, "known_errors": ["This sort of step missed our check against measurements. Against 4 measured apparent activation energies, of silanes with silica's OH and of water with Al–CH₃, with zero-point terms added, r²SCAN+rVV10 was off by 0.27 eV on average (31% of their mean size), and too low in 2. On the same structures the error was 0.26 eV (30%) in HSE06-D3(BJ), 0.28 eV (33%) in rev-vdW-DF2, 0.48 eV (56%) in RPBE. Of 5 differences over 0.3 eV between those cases, r²SCAN+rVV10 had the right sign in 3, and was off by 0.45 eV (55%) on average. One reference was measured in supercritical CO₂, and one is our slope through two measured rates. No barrier of a metal precursor, or on a nitride, was checked. As a rough test of energies, one molecule's ligand exchanges in r²SCAN+rVV10 released this share of a whole cycle's measured heat, which includes the film's condensation: 72% for Al₂O₃.", "In 97 random steps of this kind, searched with one potential, a second search with twice the tries found a path more than 0.1 eV lower, or one with no barrier, in 16, where barriers averaged 0.9 eV. Three slower ones hadn't ended, and neither search can find a mechanism that wasn't among its routes.", "On our structures, mostly of non-metals, VASP's single points repeated 133 of r²SCAN+rVV10's barriers to 0.008 eV on average (1% of their mean size), and 159 reaction energies to 0.012 eV (1%). A finer k-mesh moved such values by under 0.01 eV on average (under 1%), and by 0.17 eV at most.", "Energies are electronic ones, extrapolated to no smearing, with no zero-point, thermal or entropy terms and no spin–orbit coupling. They hold for this slab and coverage, and the slab's size wasn't varied for this case."], "doubts": ["Some of these results are doubtful; see the notes after them."], "reacting_bonds": {"site_and_mechanism": "at an O atom bonded to four Y, with the proton of a neighbour, an OH bonded to three Y", "bonds_to_form": ["H137–Cl144", "Si139–O99"], "bonds_to_break": ["O131–H137", "Si139–Cl144"]}, "outcome": "Two saddles were found on the path.", "values": [{"quantity": "barrier", "definition": "The energy of saddle 2 less that of the path's start. It's the path's largest rise from a minimum to a later saddle.", "eV": {"HSE06-D3(BJ)": 2.56, "rev-vdW-DF2": 2.18, "RPBE": 1.79, "ωB97M-V": 2.55}, "zero_point_term_to_add_eV": {"r²SCAN+rVV10": -0.13}}, {"quantity": "saddle's energy from the gas"}, {"quantity": "reverse barrier, with further reactions", "definition": "The energy of saddle 2 less that of the path's end. It's the largest such rise on the way back from the path's end. It isn't that of the equation as written, since other bonds have changed too (in the path's end, Y103–Cl143, Y115–Cl143 and O131–Si141 formed, and Si141–Cl143 parted).", "eV": {"HSE06-D3(BJ)": 2.29, "rev-vdW-DF2": 1.91, "RPBE": 1.32, "ωB97M-V": 2.29}, "zero_point_term_to_add_eV": {"r²SCAN+rVV10": -0.02}}, {"quantity": "adsorption energy", "definition": "The energy of the path's start less that of the reactants apart. It's negative where the gas binds. In that state O99–Si139 formed already, though none of the step's bonds has parted. The value includes a change of the surface's own, in which Y75–O99, Y110–O131 and Y115–O131 parted. Only places near the reacting sites were searched. In that state Si139–Cl145 is already 33% longer than in the gas, so the molecule is partly split, and a whole one may bind far less.", "eV": {"r²SCAN+rVV10": -2.72, "HSE06-D3(BJ)": -3.13, "rev-vdW-DF2": -2.33, "RPBE": -0.75, "ωB97M-V": -2.78}, "agreement": "The slab's 4 methods with dispersion agree on the sign, and span 0.80 eV, or 29% of r²SCAN+rVV10's value. RPBE, without dispersion, has the same sign as r²SCAN+rVV10.", "zero_point_term_to_add_eV": {"r²SCAN+rVV10": 0.07}}, {"quantity": "reaction energy, with further reactions", "definition": "The energy of the products apart less that of the reactants apart. It's negative where the step releases energy. The surface after was relaxed from this path's end, and may not be in its lowest form. It isn't that of the equation as written, since other bonds have changed too (in the surface after the step, Y103–Cl143, Y115–Cl143 and O131–Si141 formed, and Si141–Cl143 parted).", "eV": {"r²SCAN+rVV10": -2.11, "HSE06-D3(BJ)": -2.48, "rev-vdW-DF2": -1.75, "RPBE": -0.33, "ωB97M-V": -2.19}, "agreement": "The slab's 4 methods with dispersion agree on the sign, and span 0.73 eV, or 35% of r²SCAN+rVV10's value. RPBE, without dispersion, has the same sign as r²SCAN+rVV10.", "zero_point_term_to_add_eV": {"r²SCAN+rVV10": -0.08}}, {"quantity": "reaction energy to the lowest product found", "definition": "The same equation's energy, to the lowest product of a separate search over sites and conformers, which a learned potential proposed and DFT relaxed. No path to that product was calculated. This case's series take this value. Its route or site, before it relaxed: at an OH bonded to three Y, with that group's own hydrogen. In it O132 is bonded to Si139, Y111 and Y116; Si139 is bonded to O132, Cl146, Cl144 and Si141.", "eV": {"r²SCAN+rVV10": -1.3, "HSE06-D3(BJ)": -1.65, "rev-vdW-DF2": -1.14, "RPBE": -0.22, "ωB97M-V": -1.36}, "agreement": "The slab's 4 methods with dispersion agree on the sign, and span 0.51 eV, or 39% of r²SCAN+rVV10's value. RPBE, without dispersion, has the same sign as r²SCAN+rVV10."}, {"quantity": "reaction energy before anything leaves, with further reactions", "definition": "The energy of the path's end less that of the reactants apart. It isn't that of the equation as written, since other bonds have changed too (in the path's end, Y103–Cl143, Y115–Cl143 and O131–Si141 formed, and Si141–Cl143 parted).", "eV": {"r²SCAN+rVV10": -2.48, "HSE06-D3(BJ)": -2.86, "rev-vdW-DF2": -2.06, "RPBE": -0.28, "ωB97M-V": -2.51}, "agreement": "The slab's 4 methods with dispersion agree on the sign, and span 0.80 eV, or 32% of r²SCAN+rVV10's value. RPBE, without dispersion, has the same sign as r²SCAN+rVV10.", "zero_point_term_to_add_eV": {"r²SCAN+rVV10": -0.05}}, {"quantity": "desorption energy of what leaves, with further reactions", "definition": "The energy of the products apart less that of the path's end. It includes the surface's relaxation afterwards, and no barrier to it was searched for. It isn't that of the equation as written, since other bonds have changed too (in the surface after the step, Y103–Cl143, Y115–Cl143 and O131–Si141 formed, and Si141–Cl143 parted; in the path's end, Y103–Cl143, Y115–Cl143 and O131–Si141 formed, and Si141–Cl143 parted).", "eV": {"r²SCAN+rVV10": 0.37, "HSE06-D3(BJ)": 0.39, "rev-vdW-DF2": 0.31, "RPBE": -0.04, "ωB97M-V": 0.33}, "agreement": "The slab's 4 methods with dispersion agree on the sign, and span 0.08 eV, or 22% of r²SCAN+rVV10's value. RPBE, without dispersion, has the opposite sign to r²SCAN+rVV10.", "zero_point_term_to_add_eV": {"r²SCAN+rVV10": -0.03}}], "rate_constants": {"about": "log₁₀ of rates in s⁻¹ over one saddle at one site, by harmonic transition-state theory. Each takes its method's energies, and r²SCAN+rVV10's quantum vibrations of the atoms that the zero-point terms cover, with those under 50 cm⁻¹ raised to that. The spread is that of the methods with dispersion. It isn't the whole error, since tunnelling, other paths, anharmonic motion and the other atoms' entropy are left out. None is given where a barrier is too low for the theory, or from a molecule that the method binds by under 3kT. They haven't been checked against measurements, and aren't rates of growth or etching.", "tables": [{"of": "From the path's start over saddle 2. The molecule can desorb instead, so this doesn't rank gases by how readily they react.", "rates": [{"celsius": 100, "log10_per_second": {"r²SCAN+rVV10": -17.4, "HSE06-D3(BJ)": -18.9, "rev-vdW-DF2": -13.8, "RPBE": -8.5, "ωB97M-V": -18.9}, "spread_in_decades": 5.1}, {"celsius": 200, "log10_per_second": {"r²SCAN+rVV10": -10.7, "HSE06-D3(BJ)": -11.9, "rev-vdW-DF2": -7.9, "RPBE": -3.7, "ωB97M-V": -11.8}, "spread_in_decades": 4.0}, {"celsius": 300, "log10_per_second": {"r²SCAN+rVV10": -6.3, "HSE06-D3(BJ)": -7.3, "rev-vdW-DF2": -4.0, "RPBE": -0.5, "ωB97M-V": -7.2}, "spread_in_decades": 3.3}, {"celsius": 400, "log10_per_second": {"r²SCAN+rVV10": -3.2, "HSE06-D3(BJ)": -4.0, "rev-vdW-DF2": -1.2, "RPBE": 1.7, "ωB97M-V": -4.0}, "spread_in_decades": 2.8}]}]}, "notes": ["Where two minima follow each other on the path, the saddle between them wasn't located. They can differ in conformation or in bonding.", "The first search's path had its top at -0.28 eV from the reactants apart in r²SCAN+rVV10, and a saddle at which none of the step's bonds was clearly changing. So the search was repeated from another seed. That gave a path whose saddles and end reach -0.54 eV, and whose last energy, with any further reactions, is -1.35 eV. It was less sound or not clearly better, so this record gives the first. The first's last energy is -2.11 eV."], "states": {"about": "All of these are r²SCAN+rVV10's, unless a key names another method. An atom's number is its place in the cell, and a bonded neighbour is any atom within about 1.3 times the sum of the covalent radii, which at a saddle can be a mere contact. Energies count from the surface before the step, with any arriving gas far away. An imaginary wavenumber is from DFT's curvature along a direction that the optimiser's model gave, so its size is a lower limit. Stiff vibrations are the harmonic ones above 1300 cm⁻¹, of the atoms around the reacting bonds alone. Bader's charges are left out where their basins were doubtful, and on a slab with covalent bonds between like atoms, where their signs can mislead. Löwdin's are on another scale, and are too positive by the electrons that their orbitals miss, as their mean shows. A slab's gap and edges are those of the whole thin slab at its k-points, surface states and underside included, so they aren't the material's own. Where a molecule has no bound empty level, its LUMO is a state of its box. The dipole is the whole cell's, and is positive where its positive end is on top.", "in_order": [{"state": "the surface before the step", "is": "a minimum", "lengths_Å": {"O131–H137": 0.96}, "stiff_vibrations_per_cm": [3834], "bonded_neighbours_Å": {"O99": "Y103 2.23, Y102 2.28, Y110 2.33, Y75 2.34", "O131": "H137 0.96, Y115 2.41, Y110 2.50, Y103 2.80", "H137": "O131 0.96"}, "bader_charges_e": {"O99": -1.47, "O131": -1.35, "H137": 0.54}, "loewdin_charges_e": {"O99": -0.76, "O131": -0.8, "H137": 0.38, "mean of all atoms": 0.03}, "gap_eV": {"r²SCAN+rVV10": 3.87, "HSE06-D3(BJ)": 4.67}, "band_edges_from_the_vacuum_eV": {"r²SCAN+rVV10": {"highest_filled": -5.13, "lowest_empty": -1.26}, "HSE06-D3(BJ)": {"highest_filled": -5.8, "lowest_empty": -1.14}}, "dipole_e_Å": 0.03}, {"state": "the arriving gas", "is": "a molecule of Si₂Cl₆", "lengths_Å": {"Si139–Cl144": 2.03}, "bonded_neighbours_Å": {"Si139": "Cl146 2.03, Cl144 2.03, Cl145 2.03, Si141 2.33", "Cl144": "Si139 2.03"}, "bader_charges_e": {"Si139": 2.27, "Cl144": -0.76}, "loewdin_charges_e": {"Si139": 0.91, "Cl144": -0.2, "mean of all atoms": 0.08}, "homo_lumo_gap_eV": {"r²SCAN+rVV10": 6.07, "HSE06-D3(BJ)": 6.81}}, {"state": "the path's start", "is": "a minimum", "energy_eV": -2.72, "lengths_Å": {"H137–Cl144": 3.46, "Si139–O99": 1.66, "O131–H137": 0.97, "Si139–Cl144": 2.22}, "stiff_vibrations_per_cm": [3677], "bonded_neighbours_Å": {"O99": "Si139 1.66, Y103 2.43, Y110 2.51, Y102 2.65", "O131": "H137 0.97, Si139 1.74, Y103 2.39", "H137": "O131 0.97", "Si139": "O99 1.66, O131 1.74, Cl144 2.22, Cl146 2.47, Cl145 2.70, Si141 2.38", "Cl144": "Si139 2.22, Y110 2.78"}, "bader_charges_e": {"O99": -1.61, "O131": -1.46, "H137": 0.61, "Si139": 2.53, "Cl144": -0.79, "sum over the atoms from the gas": -0.03}, "loewdin_charges_e": {"O99": -0.81, "O131": -0.72, "H137": 0.4, "Si139": 1.12, "Cl144": -0.25, "mean of all atoms": 0.03}, "gap_eV": {"r²SCAN+rVV10": 3.88, "HSE06-D3(BJ)": 4.6}, "dipole_e_Å": -1.44, "other_bonds_since_the_reactants": "Y102–Cl146, Y103–Cl145, Y104–Cl145, Y110–Cl144 and O131–Si139 formed, and Y75–O99, Y110–O131 and Y115–O131 parted"}, {"state": "saddle 1", "is": "a saddle", "energy_eV": -1.69, "lengths_Å": {"H137–Cl144": 2.01, "Si139–O99": 1.61, "O131–H137": 0.98, "Si139–Cl144": 2.34}, "angles_deg": {"O131–H137–Cl144": 158, "Si139–Cl144–H137": 92, "Cl144–Si139–O99": 96}, "imaginary_wavenumber_per_cm": 20, "stiff_vibrations_per_cm": [3497], "bonded_neighbours_Å": {"O99": "Si139 1.61, Y103 2.38, Y102 2.62", "O131": "H137 0.98, Y110 2.28, Y115 2.52, Y103 2.53", "H137": "O131 0.98", "Si139": "O99 1.61, Cl146 2.09, Cl145 2.32, Cl144 2.34, Si141 2.39", "Cl144": "Si139 2.34"}, "bader_charges_e": {"O99": -1.61, "O131": -1.39, "H137": 0.58, "Si139": 2.48, "Cl144": -0.75}, "loewdin_charges_e": {"O99": -0.82, "O131": -0.76, "H137": 0.35, "Si139": 1.02, "Cl144": -0.38, "mean of all atoms": 0.03}, "gap_eV": {"r²SCAN+rVV10": 3.81, "HSE06-D3(BJ)": 4.56}, "dipole_e_Å": -1.38, "other_bonds_since_the_reactants": "Y104–Cl145 formed, and Y75–O99 and O99–Y110 parted"}, {"state": "intermediate 1", "is": "a minimum", "energy_eV": -1.83, "lengths_Å": {"H137–Cl144": 2.16, "Si139–O99": 1.59, "O131–H137": 0.97, "Si139–Cl144": 3.13}, "other_bonds_since_the_reactants": "Y103–Cl144, Y104–Cl145 and Y109–Cl143 formed, and Y75–O99 and O99–Y110 parted"}, {"state": "intermediate 2", "is": "a minimum", "energy_eV": -2.35, "lengths_Å": {"H137–Cl144": 2.16, "Si139–O99": 1.58, "O131–H137": 0.98, "Si139–Cl144": 5.41}, "other_bonds_since_the_reactants": "O99–Y104, Y102–Cl146, Y104–Cl145 and Y115–Cl144 formed, and Y75–O99, O99–Y110 and Y115–O131 parted"}, {"state": "saddle 2", "is": "a saddle", "energy_eV": -0.28, "lengths_Å": {"H137–Cl144": 1.29, "Si139–O99": 1.57, "O131–H137": 2.84, "Si139–Cl144": 5.76}, "angles_deg": {"O131–H137–Cl144": 103, "Si139–Cl144–H137": 16, "Cl144–Si139–O99": 82}, "imaginary_wavenumber_per_cm": 112, "stiff_vibrations_per_cm": [2788], "bonded_neighbours_Å": {"O99": "Si139 1.57, Y102 2.48, Y103 2.51", "O131": "Y110 2.21, Y103 2.29, Y115 2.39", "H137": "Cl144 1.29", "Si139": "O99 1.57, Cl146 2.08, Cl145 2.09, Si141 2.34", "Cl144": "H137 1.29, Y115 2.98"}, "loewdin_charges_e": {"O99": -0.79, "O131": -0.81, "H137": 0.26, "Si139": 1.06, "Cl144": -0.1, "mean of all atoms": 0.03}, "gap_eV": {"r²SCAN+rVV10": 3.56, "HSE06-D3(BJ)": 4.33}, "dipole_e_Å": -0.54, "other_bonds_since_the_reactants": "Y104–Cl145 and Y115–Cl144 formed, and Y75–O99 and O99–Y110 parted"}, {"state": "the path's end", "is": "a minimum", "energy_eV": -2.48, "lengths_Å": {"H137–Cl144": 1.3, "Si139–O99": 1.62, "O131–H137": 3.21, "Si139–Cl144": 5.96}, "stiff_vibrations_per_cm": [2613], "bonded_neighbours_Å": {"O99": "Si139 1.62, Y103 2.38, Y102 2.61", "O131": "Si141 1.59, Y110 2.39, Y115 2.60", "H137": "Cl144 1.30", "Si139": "O99 1.62, Cl145 2.09, Cl146 2.12, Si141 2.35", "Cl144": "H137 1.30"}, "loewdin_charges_e": {"O99": -0.81, "O131": -0.81, "H137": 0.26, "Si139": 0.99, "Cl144": -0.18, "mean of all atoms": 0.03}, "gap_eV": {"r²SCAN+rVV10": 3.87, "HSE06-D3(BJ)": 4.64}, "dipole_e_Å": -1.03, "other_bonds_since_the_reactants": "Y102–Cl146, Y103–Cl143, Y115–Cl143 and O131–Si141 formed, and Y75–O99, O99–Y110, Y103–O131 and Si141–Cl143 parted"}, {"state": "the surface after the step", "is": "a minimum", "lengths_Å": {"Si139–O99": 1.62}, "bonded_neighbours_Å": {"O99": "Si139 1.62, Y103 2.38, Y102 2.62, Y110 2.85", "O131": "Si141 1.59, Y110 2.39, Y115 2.49", "Si139": "O99 1.62, Cl145 2.10, Cl146 2.12, Si141 2.35"}, "loewdin_charges_e": {"O99": -0.81, "O131": -0.81, "Si139": 0.98, "mean of all atoms": 0.03}, "gap_eV": {"r²SCAN+rVV10": 3.88, "HSE06-D3(BJ)": 4.64}, "band_edges_from_the_vacuum_eV": {"r²SCAN+rVV10": {"highest_filled": -6.1, "lowest_empty": -2.22}, "HSE06-D3(BJ)": {"highest_filled": -6.79, "lowest_empty": -2.15}}, "dipole_e_Å": -1.08, "other_bonds_since_the_reactants": "Y102–Cl146, Y103–Cl143, Y115–Cl143 and O131–Si141 formed, and Y75–O99, O99–Y110, Y103–O131 and Si141–Cl143 parted"}, {"state": "the leaving gas", "is": "a molecule of HCl", "lengths_Å": {"H137–Cl144": 1.28}, "stiff_vibrations_per_cm": [2969], "bonded_neighbours_Å": {"H137": "Cl144 1.28", "Cl144": "H137 1.28"}, "bader_charges_e": {"H137": 0.29, "Cl144": -0.29}, "loewdin_charges_e": {"H137": 0.28, "Cl144": -0.19, "mean of all atoms": 0.05}, "homo_lumo_gap_eV": {"r²SCAN+rVV10": 7.77, "HSE06-D3(BJ)": 8.29}}]}, "structures": {"about": "Positions in Å of the reacting groups and the atoms that hold them, with the vacuum along +z. The slab is periodic in its plane, so two bonded atoms may be printed a cell apart. The minima and saddles are r²SCAN+rVV10's.", "the path's start": "O99 0.32 10.71 15.02; Y102 -2.15 9.98 14.41; Y103 2.22 9.40 14.27; Y104 -0.23 6.33 14.21; Y110 -0.08 13.12 14.41; Y115 3.94 13.13 14.52; O131 2.36 10.51 16.37; H137 2.85 10.09 17.10; Si139 0.66 10.68 16.65; Cl140 -0.48 8.45 19.60; Si141 0.70 9.97 18.92; Cl142 2.67 9.33 19.28; Cl143 0.38 11.53 20.20; Cl144 0.78 12.86 17.05; Cl145 0.51 8.00 16.38; Cl146 -1.76 10.57 17.13", "saddle 1": "O99 0.15 9.28 15.55; Y102 -2.13 9.84 14.40; Y103 2.18 9.55 14.32; Y104 -0.25 6.24 14.25; Y110 0.03 13.18 14.40; Y115 3.79 13.08 14.53; O131 1.69 11.87 15.23; H137 1.53 11.54 16.13; Si139 0.08 8.93 17.12; Cl140 1.49 8.30 20.43; Si141 1.42 7.54 18.53; Cl142 0.85 5.56 18.82; Cl143 3.35 7.36 17.80; Cl144 1.77 10.41 17.78; Cl145 -1.31 7.10 16.82; Cl146 -1.42 10.01 18.08", "saddle 2": "O99 -0.04 9.37 15.46; Y102 -2.19 9.86 14.31; Y103 2.19 9.66 14.33; Y104 -0.25 6.25 14.19; Y110 0.11 13.05 14.48; Y115 3.67 13.00 14.63; O131 1.73 11.73 15.20; H137 2.60 12.51 17.79; Si139 -0.21 9.04 16.98; Cl140 1.07 11.49 19.29; Si141 1.43 9.61 18.56; Cl142 1.32 8.32 20.14; Cl143 3.31 9.54 17.79; Cl144 3.38 13.51 17.55; Cl145 -0.49 6.98 17.22; Cl146 -1.89 9.93 17.82", "the path's end": "O99 0.29 10.36 15.08; Y102 -2.17 9.94 14.33; Y103 2.33 9.47 14.25; Y104 -0.21 6.23 14.19; Y110 0.01 13.18 14.47; Y115 3.80 13.10 14.75; O131 1.65 13.16 16.21; H137 3.93 13.23 18.46; Si139 0.30 10.31 16.70; Cl140 -0.74 13.39 17.92; Si141 1.04 12.40 17.46; Cl142 2.06 12.44 19.27; Cl143 3.33 10.74 16.62; Cl144 4.92 13.87 17.91; Cl145 1.05 8.43 17.23; Cl146 -1.71 10.05 17.32"}, "notes_on_the_results": {"doubts": ["By the path's end, Y103–Cl143, Y115–Cl143 and O131–Si141 formed, and Si141–Cl143 parted too. The equation doesn't show that, and the energies include it.", "Another proposed path, which might be lower, came to nothing in DFT. It reacted in another way first.", "At saddle 2 none of the step's own bonds is clearly forming or breaking: each is either well beyond a bond's length or little changed by the unstable mode, in which H137 moves most. So it's either a very loose saddle or that of another motion on the way, such as a group's turning. Values that rest on it are this path's, and a better path may lie lower."]}, "run_times": ["search for the step's paths with the learned potential PET-MAD and D3(BJ), 2 runs (146 atoms): 12,698 to 14,489 s each on 16 vCPUs (AMD EPYC).", "first guesses at the step's saddles with the learned potential PET-MAD and D3(BJ), 2 runs (146 atoms): 720 to 744 s each on 16 vCPUs (AMD EPYC).", "searches for saddles and their ends with a learned potential, and not DFT, 4 runs (146 atoms): 47 to 557 s each on one shared H100.", "relaxations with a learned potential, and not DFT, 3 runs (144 to 146 atoms): 21 to 36 s each on one shared H100.", "checks of the proposed structures with the learned potential PET-MAD and D3(BJ), 3 runs (146 atoms): 41 to 78 s each on 8 vCPUs (AMD EPYC, Intel Xeon).", "r²SCAN+rVV10 relaxation in our DFT code, with the learned potential PET-MAD choosing the steps, 11 runs (138 to 146 atoms): 62 to 509 s each on 16 vCPUs (AMD EPYC, Intel Xeon).", "r²SCAN+rVV10 single point in our DFT code, with a search for lower electronic states, 23 runs (138 to 146 atoms): 126 to 576 s each on 16 vCPUs (AMD EPYC, Intel Xeon, Intel Xeon 6975P-C).", "r²SCAN+rVV10 relaxation of a molecule in our DFT code, with the learned potential PET-MAD choosing the steps, 3 runs (2 to 8 atoms): 14 to 19 s each on 8 vCPUs (AMD EPYC, Intel Xeon).", "r²SCAN+rVV10 single point of a molecule in our DFT code, with a search for lower electronic states, 3 runs (2 to 8 atoms): 17 to 25 s each on 8 vCPUs (AMD EPYC, Intel Xeon).", "r²SCAN+rVV10 search for saddles and their ends in our DFT code, with the learned potential PET-MAD choosing the steps, 2 runs (146 atoms): 12,685 to 23,185 s each on 16 vCPUs (Intel Xeon).", "search for the lowest product with the learned potential PET-MAD and D3(BJ) (146 atoms): 621 s on 16 vCPUs (AMD EPYC).", "rev-vdW-DF2 single point in our DFT code, with a search for lower electronic states, 2 runs (138 to 144 atoms): 177 to 287 s each on 16 vCPUs (Intel Xeon).", "RPBE single point in our DFT code, with a search for lower electronic states, 2 runs (138 to 144 atoms): 62 to 97 s each on 16 vCPUs (AMD EPYC, AMD EPYC 9755).", "HSE06-D3(BJ) single point in our DFT code, with a search for lower electronic states (144 atoms): 794 s on 16 vCPUs (Intel Xeon).", "a run of our DFT code that needed more memory (144 atoms): 1,118 s on 16 vCPUs (Intel Xeon).", "ωB97M-V single point in our DFT code, with a search for lower electronic states (144 atoms): 60 s on one H100.", "rev-vdW-DF2 single point of a molecule in our DFT code, with a search for lower electronic states, 3 runs (2 to 8 atoms): 14 to 36 s each on 8 vCPUs (Intel Xeon).", "RPBE single point of a molecule in our DFT code, with a search for lower electronic states, 3 runs (2 to 8 atoms): 9 to 17 s each on 8 vCPUs (Intel Xeon).", "HSE06-D3(BJ) single point of a molecule in our DFT code, with a search for lower electronic states (8 atoms): 10 s on one H200.", "ωB97M-V single point of a molecule in our DFT code, with a search for lower electronic states (8 atoms): 16 s on one H200.", "HSE06-D3(BJ) single point of a molecule in our DFT code, with a search for lower electronic states, 2 runs (2 atoms): 15 to 20 s each on 8 vCPUs (Intel Xeon).", "ωB97M-V single point of a molecule in our DFT code, with a search for lower electronic states, 2 runs (2 atoms): 43 to 58 s each on 8 vCPUs (Intel Xeon).", "HSE06-D3(BJ) single point in our DFT code, with a search for lower electronic states (138 atoms): 23 s on one H200.", "ωB97M-V single point in our DFT code, with a search for lower electronic states (138 atoms): 56 s on one H200.", "rev-vdW-DF2 single points on 5 structures in our DFT code, with a search for lower electronic states (146 atoms): 617 s on 16 vCPUs (Intel Xeon).", "RPBE single points on 5 structures in our DFT code, with a search for lower electronic states (146 atoms): 396 s on 16 vCPUs (Intel Xeon).", "HSE06-D3(BJ) single points on 5 structures in our DFT code, with a search for lower electronic states (146 atoms): 134 s on one H100.", "ωB97M-V single points on 5 structures in our DFT code, with a search for lower electronic states (146 atoms): 401 s on one H100.", "r²SCAN+rVV10 force constants by finite differences in our DFT code, 13 runs (138 to 146 atoms): 604 to 3,988 s each on 16 vCPUs (AMD EPYC, Intel Xeon, Intel Xeon 6975P-C).", "r²SCAN+rVV10 force constants by finite differences in our DFT code, 3 runs (2 to 8 atoms): 37 to 246 s each on 8 vCPUs (Intel Xeon).", "rev-vdW-DF2 single points on 6 structures in our DFT code, with a search for lower electronic states (146 atoms): 1,186 s on 16 vCPUs (Intel Xeon).", "RPBE single points on 6 structures in our DFT code, with a search for lower electronic states (146 atoms): 373 s on 16 vCPUs (AMD EPYC).", "HSE06-D3(BJ) single points on 6 structures in our DFT code, with a search for lower electronic states (146 atoms): 141 s on one H100.", "ωB97M-V single points on 6 structures in our DFT code, with a search for lower electronic states (146 atoms): 424 s on one H100."]}